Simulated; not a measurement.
{"formula": "Ni4Pd5Ag", "space_group": "P4/mmm", "property": "magnetocrystalline anisotropy and orbital moments", "method": {"name": "r²SCAN with spin–orbit coupling, in the projected form, by second variation, summed by tetrahedra", "program": "dft", "known_error": "On 20 ferromagnetic metals in our tests, given their measured structures and orders, it had the measured easy direction for 16 and the anisotropy constant within a factor of two for 10, but another order can reverse its sign. r²SCAN has no unique form for spins that can tilt. On 60 random magnets with small cells, in the DFT code but with smearing, older PAW data and coarser k-meshes, the spin–orbit part in its multicollinear form, which we trust less, differed from the projected form's by a median of 21%, and had the other sign for 6. In the projected form, second variation came within 10% of self-consistent runs for 56 of the 58 of those that had both."}, "notes": ["These values belong to the calculated collinear order, which may well not be the real one, and another order would have others.", "The anisotropy is for 0 K, and includes the dipolar energy. We haven't tested the orbital moments against measurements.", "An element's sites are numbered as they come in the structure.", "The remaining notes are on the crystal's structure and ground state.", "r²SCAN can give a metal moments that are too large, or that the real one lacks, and can choose the wrong order."], "caution": "Some of these results are doubtful; see the notes after them.", "structure": {"cell": {"a": 2.73, "c": 18.162}, "sites": [["Ni", "2g", 0, 0, 0.0959], ["Ni", "2g", 0, 0, 0.2886], ["Pd", "1c", 0.5, 0.5, 0], ["Pd", "2h", 0.5, 0.5, 0.1927], ["Pd", "2h", 0.5, 0.5, 0.3829], ["Ag", "1b", 0, 0, 0.5]], "relaxed_in": "r²SCAN", "starting_structure": "a calculated one from the Alexandria database"}, "values": {"anisotropy_constant_MJ_per_m3": -0.4, "anisotropy_energy_meV_per_magnetic_atom": -0.084, "easy_plane_at_right_angles_to": "c", "direction_is_clear_of_the_k_point_error": true, "field_that_turns_it_out_of_the_plane_T": 2.3, "spin_magnetisation_T": 0.44, "orbital_moments_μB": {"spins along c": {"Ni1": 0.09, "Ni2": 0.072, "Pd1": 0.032, "Pd2": 0.033, "Pd3": 0.025}, "spins along a": {"Ni1": 0.08, "Ni2": 0.087, "Pd1": 0.033, "Pd2": 0.033, "Pd3": 0.025}}}, "ground_state": {"method": "r²SCAN", "program": "dft", "energy_above_hull_meV_per_atom": 48, "magnetic_order": "ferromagnetic", "kind_of_order_is_decided_in_this_method": false}, "notes_on_the_results": {"notes": ["Spin–orbit coupling is added to the collinear state by second variation. In r²SCAN the spin moments within atomic spheres are Ni1 0.99, Ni2 1.01, Pd1 0.33, Pd2 0.34, Pd3 0.23 μB. The magnetic atoms are taken to be those of Ni1 and Ni2.", "The spins lie in the plane at right angles to c. Along c they cost 0.084 meV per magnetic atom more, so K = −0.400 MJ/m³, to within about 0.108 from the k-points and how they are summed.", "In meV per magnetic atom, the energy along a less that along c is made of −0.0336 from spin–orbit coupling in second variation with smearing, −0.0456 from removing the smearing and −0.0052 from the dipolar fields between the atoms (without a sample's shape). Half the change in each element's spin–orbit energy is Ni +0.0788, Pd −0.1236, Ag +0.0054. That splits what two elements cause together equally between them, and would add up to the first part if second order were exact. The shares leave out what removing the smearing adds, so they are at best a rough guide to which element causes the anisotropy.", "Orbital moments are means over a site's atoms, projected on orthogonalised (Löwdin) atomic orbitals, in second variation, and positive where parallel to the atom's spin.", "As a magnet it has no easy axis, and so no magnetic hardness.", "The elements' parts nearly cancel, so second variation may be far off a self-consistent result.", "The dipolar part is summed over the spin density of the run without spin–orbit coupling. It leaves out each atom's field on itself, taking an atom to be all the points that lie nearest to it.", "In its projected form, r²SCAN sees the spin density only along the direction that is being tested, so a tilt of the spins away from that direction has no exchange field.", "By the DFT code's own check, the state without spin–orbit coupling may be unstable. No lower one was sought, and it could have another anisotropy.", "The finest k-mesh has 8,748 points. The directions' energies are summed on it by tetrahedra, which have no smearing but converge more slowly with the k-mesh. The density, the spin and orbital moments and the elements' shares have a Gaussian smearing of 0.1 eV. The PAW data and the cutoff, of 528 eV, are the defaults of the DFT code.", "The remaining notes are on the crystal's structure and ground state.", "The magnetic order is undecided, since the lowest states are too close to rank with confidence."]}, "run_times": {"this_property": ["r²SCAN single point (10 atoms, 324 k-points, spin-polarised): 71 s on 4 vCPUs (Intel Xeon).", "NumPy and SciPy, dipolar sum over the spin density: 10 s on 4 vCPUs (Intel Xeon).", "r²SCAN single point with force-theorem magnetic anisotropy, continued from the converged state, 3 runs (10 atoms, 324 k-points, spin-polarised): from 3.4 min to 20 min (8,748-point k-mesh for the non-self-consistent bands) on 4 vCPUs (Intel Xeon), summing to 32 min.", "Together these used 2.2 vCPU-hours."]}}